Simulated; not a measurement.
{"formula": "V8Ir", "space_group": "I4/mmm", "property": "magnetic ground state among collinear orders", "method": {"name": "r²SCAN", "program": "dft", "known_error": "On metals of V to Ni other than oxides and halides in our tests, it told rightly whether a magnet has a net moment or is an antiferromagnet in 82 of 96, made strong magnets' net moments 14% too large on average, and gave moments to 13 of 22 that have no magnetic order. Its competing phases and elements may have used any of our builds. Put on one zero, their energies agreed within 0.13 meV per atom in nine of ten, but about one magnetic run in fifty ended in another state."}, "notes": ["The moments are spins alone, and a site's is that within a sphere whose radius is about 0.4 of its atom's shortest bond.", "A label such as V2 counts that element's sites, in the structure's order.", "The values with spin–orbit coupling rest on a further run, with no atom moved and the spins started along c. All the others leave it out.", "Moments that are too large can reverse the polarisation's sign, as they do in iron.", "In our tests r²SCAN made most magnetic metals' net moments too large, a few by over half. A weak moment can be several times too large, and even a large one may not be real."], "caution": "Some of these results are doubtful; see the notes after them.", "values": {"magnetic_order": "ferromagnetic", "kind_of_order_is_decided_in_this_method": false, "net_moment_μB_per_formula_unit": 0.82, "magnetisation_T": 0.08, "site_moments_μB": {"V2": 0.16}, "spin_polarisation_at_fermi_level_percent": -10, "with_spin_orbit": {"sizes_of_spin_moments_μB": {"V": {"from": 0.01, "to": 0.15}}, "net_spin_moment_μB_per_formula_unit": 0.75}, "without_it_on_the_same_k_points": {"sizes_of_spin_moments_μB": {"V": {"from": 0.01, "to": 0.16}}, "net_spin_moment_μB_per_formula_unit": 0.78}, "list_of_orders": [{"order": "parallel spins", "energy_meV_per_magnetic_atom": 0}, {"order": "no moments", "energy_meV_per_magnetic_atom": 1.7}]}, "structure": {"cell": {"a": 8.955, "c": 2.972}, "sites": [["V", "8h", 0.331, 0.331, 0], ["V", "8i", 0.3342, 0, 0], ["Ir", "2a", 0, 0, 0]], "relaxed_in": "r²SCAN", "starting_structure": "a calculated one from the Alexandria database"}, "ground_state": {"method": "r²SCAN", "program": "dft", "energy_above_hull_meV_per_atom": 20}, "notes_on_the_results": {"notes": ["By their coarse meshes of k-points, the list's energies can be several meV off.", "The polarisation is averaged over about 0.1 eV, and is negative since it favours the minority spin.", "The magnetic order is undecided, since the lowest states are too close to rank with confidence. One of them has no moments, and the values are for another. DFT often gives a metal weak moments that the real one lacks, so this one's may not be real.", "This is the lowest state found from nine collinear starts. The list's distances and energies, per magnetic atom, are from rougher runs with fewer k-points, on the structure relaxed from parallel spins. With the full k-points, and relaxed only where that promised a gain, the best other state lies 1.3 meV per magnetic atom higher. The atoms that count as magnetic here are half of the V."]}}